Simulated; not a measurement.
{"formula": "Mg2AuZn6", "space_group": "C2/m", "property": "Mössbauer parameters", "of": {"nucleus": "197Au"}, "method": {"name": "r²SCAN", "program": "dft", "known_error": "Those of linear gold(I) were 11 to 38% too small, and those of square-planar gold(III) up to 1.9 mm/s off, most of all where the measured one is near zero."}, "notes": ["Spin–orbit coupling is left out, which can move the gradients at and beside Au. In our tests it moved some heavy elements' by next to nothing, and Bi's in Bi₂Se₃ by over half.", "The line was fitted to shifts from −1.47 to +2.45 mm/s, so one outside that range may be further off."], "caution": "The crystal's structure or ground state is in some doubt; see the notes after the results.", "values": {"sites": {"Au": {"isomer_shift_mm_per_s": null, "quadrupole_splitting_mm_per_s": 2.52, "Vzz_1e21_V_per_m2": 23.5, "asymmetry": 0.27, "Vzz_axis": "at 73° to its shortest bond (to Zn)"}}}, "structure": {"cell": {"a": 8.209, "b": 5.108, "c": 7.04, "beta": 99.17}, "sites": [["Mg", "4i", 0.3237, 0, 0.9214], ["Au", "2a", 0, 0, 0], ["Zn", "4i", 0.2455, 0, 0.4816], ["Zn", "8j", 0.0384, 0.2541, 0.6898]], "relaxed_in": "r²SCAN", "starting_structure": "a calculated one from the Alexandria database"}, "ground_state": {"method": "r²SCAN", "program": "dft", "energy_above_hull_meV_per_atom": 30, "magnetic_order": "none"}, "notes_on_the_results": {"notes": ["The parameters are for atoms at rest. Velocities are for the γ ray of 77.3 keV. The splitting has the sign of eQVzz, for the ground level's tabulated quadrupole moment Q of +547 mb (Stone, IAEA, INDC(NDS)-0833, 2021).", "At Au the isomer shift comes out as +4.01 mm/s.", "By Löwdin's projections in the DFT code, Au's d orbitals hold 9.79 electrons, and dxy + dx²−y² − (dxz + dyz)/2 − dz² is −0.04, with z along the axis of Vzz. These counts move charge from anions to cations, so they compare only between sites with like neighbours, and to about 0.03 electron. A positive imbalance makes Vzz more positive, but uneven p orbitals, which aren't counted, often outweigh it.", "The isomer shift is against a source in Pt, from the density at the nucleus by a straight line that is fitted to the measured shifts of 12 sites. It misses those by nearly a fifth of their range, so the shift isn't given as a value.", "The remaining notes are on the crystal's structure and ground state.", "The crystal's relaxation moved far from the starting structure."]}, "run_times": {"this_property": ["r²SCAN single point with electric field gradients (9 atoms, 2,688 k-points): 18 s on 16 vCPUs (AMD EPYC).", "r²SCAN single point with electric field gradients on a coarser k-mesh as a check (9 atoms, 1,352 k-points): 77 s on 4 vCPUs (Intel Xeon).", "r²SCAN single point (9 atoms, 600 k-points): 15 s on 16 vCPUs (AMD EPYC).", "Together these used 14 vCPU-minutes."]}}